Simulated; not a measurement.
{"formula": "Zn2GaAl9", "space_group": "P4/mmm", "property": "plasma frequency and Fermi velocity", "method": {"name": "r²SCAN", "program": "The DFT code and BoltzTraP2 26.3.1", "known_error": "In our tests on 28 metals, its plasma frequencies missed the measured ones by 13% in the median and were mostly too high, most of all in the magnets Fe and FeSn, at 1.7 and 2.6 times the measured."}, "notes": ["BoltzTraP2 interpolated the bands from 12716 irreducible k-points. The sums over the Fermi surface are at 300 K, without spin–orbit coupling. The plasma frequency is Drude's, unscreened. All electrons are taken to have one mean free path λ, which isn't calculated. Correlations that make electrons heavier are left out."], "structure": {"cell": {"a": 3.986, "c": 11.911}, "sites": [["Zn", "2g", 0, 0, 0.3334], ["Ga", "1a", 0, 0, 0], ["Al", "1c", 0.5, 0.5, 0], ["Al", "2e", 0, 0.5, 0.5], ["Al", "2h", 0.5, 0.5, 0.3342], ["Al", "4i", 0, 0.5, 0.1693]], "relaxed_in": "r²SCAN", "starting_structure": "a calculated one from the Alexandria database"}, "values": {"plasma_frequency_eV": 10.77, "rms_fermi_velocity_1e5_m_per_s": 14.8, "resistivity_times_mean_free_path_1e-16_ohm_m2": 6.53, "lowest_plasma_frequency_eV": 10.41, "highest_plasma_frequency_eV": 10.95, "resistivity_times_mean_free_path_along_best_axis_1e-16_ohm_m2": 6.3, "resistivity_times_mean_free_path_along_worst_axis_1e-16_ohm_m2": 7.03}, "ground_state": {"method": "r²SCAN", "program": "dft", "energy_above_hull_meV_per_atom": 46, "magnetic_order": "none"}, "notes_on_the_results": {"notes": ["The plasma frequency is 10.95 eV in the ab plane and 10.41 along c, with a root mean square of 10.77. On their own k-mesh, these sums have 0.32 states per eV and atom at the Fermi level.", "The resistivity times λ is 6.30 × 10⁻¹⁶ Ω m² in the ab plane and 7.03 along c, with a harmonic mean of 6.53."]}, "run_times": {"this_property": ["r²SCAN single point with band energies (12 atoms, 256 k-points, bands at 50 k-points): 11 s on 4 vCPUs (AMD EPYC).", "r²SCAN single point with band energies, 25 runs (12 atoms, 256 k-points): from 7 s (bands at 126 k-points) to 22 s (bands at 1,152 k-points) on 16 vCPUs (AMD EPYC), summing to 6.3 min.", "BoltzTraP2, band interpolation and Boltzmann transport, 5 runs (12 atoms): from 26 s (9 bands, 50 irreducible k-points) to 65 s (12 bands, 1,734 irreducible k-points) on 4 vCPUs (AMD EPYC), summing to 3.3 min.", "BoltzTraP2, band interpolation and Boltzmann transport, 2 runs (12 atoms, 12 bands): 1.9 min (4,608 irreducible k-points) and 14 min (12,716 irreducible k-points) on 32 vCPUs.", "Together these used 11 vCPU-hours."]}}